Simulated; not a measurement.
{"formula": "Ca2Ni2Sn3", "space_group": "C2/m", "property": "plasma frequency and Fermi velocity", "method": {"name": "r²SCAN", "program": "The DFT code and BoltzTraP2 26.3.1", "known_error": "In our tests on 28 metals, its plasma frequencies missed the measured ones by 13% in the median and were mostly too high, most of all in the magnets Fe and FeSn, at 1.7 and 2.6 times the measured."}, "notes": ["BoltzTraP2 interpolated the bands from 1024 irreducible k-points. The sums over the Fermi surface are at 300 K, without spin–orbit coupling. The plasma frequency is Drude's, unscreened. All electrons are taken to have one mean free path λ, which isn't calculated. Correlations that make electrons heavier are left out."], "structure": {"cell": {"a": 10.947, "b": 4.174, "c": 7.412, "beta": 117.49}, "sites": [["Ca", "4i", 0.3542, 0, 0.211], ["Ni", "4i", 0.3699, 0, 0.7762], ["Sn", "2a", 0, 0, 0], ["Sn", "4i", 0.1313, 0, 0.4549]], "relaxed_in": "r²SCAN", "starting_structure": "a calculated one from the Alexandria database"}, "values": {"plasma_frequency_eV": 4.11, "rms_fermi_velocity_1e5_m_per_s": 5.48, "resistivity_times_mean_free_path_1e-16_ohm_m2": 16.9, "lowest_plasma_frequency_eV": 3.74, "highest_plasma_frequency_eV": 4.57, "resistivity_times_mean_free_path_along_best_axis_1e-16_ohm_m2": 13.5, "resistivity_times_mean_free_path_along_worst_axis_1e-16_ohm_m2": 21.9}, "ground_state": {"method": "r²SCAN", "program": "dft", "energy_above_hull_meV_per_atom": 94, "magnetic_order": "none"}, "notes_on_the_results": {"notes": ["The plasma frequency is 4.57 eV at 13° from the normal to the bc plane, 3.98 along b and 3.74 at 13° from c, with a root mean square of 4.11. On their own k-mesh, these sums have 0.46 states per eV and atom at the Fermi level.", "The resistivity times λ is 13.5 × 10⁻¹⁶ Ω m² at 17° from the normal to the bc plane, 17.3 along b and 21.9 at 17° from c, with a harmonic mean of 16.9."]}, "run_times": {"this_property": ["r²SCAN single point with band energies, 5 runs (7 atoms, 288 k-points): from 11 s (bands at 144 k-points) to 20 s (bands at 1,024 k-points) on 16 vCPUs (AMD EPYC), summing to 68 s.", "BoltzTraP2, band interpolation and Boltzmann transport, 3 runs (7 atoms, 5 bands): from 5 s (144 irreducible k-points) to 7 s (1,024 irreducible k-points) on 4 vCPUs (AMD EPYC), summing to 17 s.", "Together these used 19 vCPU-minutes."]}}